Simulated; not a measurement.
{"formula": "Li2BeSiO4", "space_group": "C222_1", "property": "phonon spectrum", "method": {"name": "harmonic phonons by finite displacements in r²SCAN", "program": "The DFT code for the forces and phonopy 4.13 for the interpolation, with our own scripts for the force constants and sums", "known_error": "In our tests of r²SCAN on insulators without moments, the highest optical frequency at Γ, without any longitudinal shift, was typically 1.3% from the measured one (91 crystals) and the entropy at 298 K 1.2% (62), with nine in ten within about 6 and 4%, but one soft polar mode was 30% too low."}, "notes": ["The force constants are from frozen waves at 10 distinct wavevectors, on a superlattice that is at least 12 Å across.", "The LO–TO splitting is from Born charges and ε∞ found by perturbation theory with r²SCAN.", "The optical frequencies at Γ are without the shift of the longitudinal modes.", "The sums over the modes are given whether or not the crystal survives to each temperature, and leave out anharmonicity and thermal expansion.", "An instability between the calculated wavevectors could be missed, as could a weak one to a uniform strain.", "The Debye temperature is that of a Debye spectrum with the same mean frequency, and can lie far from the usual one, which rests on the sound waves.", "The dispersion's lines are in the reciprocal axes of the conventional cell, and run from Γ up to the wave that doubles the primitive cell. A point with * is interpolated, which is least sure for the lowest branches, and can make a real mode imaginary. At ζ = 0 the longitudinal modes have their shift for that direction.", "Wavevectors q are in the reciprocal axes of the conventional cell.", "The remaining notes are on the crystal's structure and ground state.", "A real form can lie above another if it is made at high pressure or temperature. DFT can also misrank two forms, as r²SCAN puts rutile above anatase, and hcp Co above bcc.", "The gap in r²SCAN is typically 20 to 30% too narrow, by our tests."], "values": {"has_imaginary_modes": false, "highest_frequency_cm-1": 1079, "optical_frequencies_at_gamma_cm-1": [138, 208, 234, 235, 256, 258, 288, 317, 332, 338, 354, 394, 396, 397, 409, 418, 420, 444, 469, 481, 492, 494, 498, 516, 522, 539, 552, 555, 565, 579, 610, 663, 670, 727, 739, 749, 752, 886, 893, 909, 912, 927, 940, 959, 1005], "highest_longitudinal_frequency_at_gamma_cm-1": 1079, "frequencies_at_zone_boundary_cm-1": {"q = (1/2, 1/2, 0)": [129, 144, 174, 174, 218, 220, 235, 239, 262, 279, 292, 313, 319, 338, 366, 383, 392, 402, 412, 413, 442, 481, 483, 496, 506, 515, 527, 533, 542, 544, 550, 564, 571, 594, 709, 724, 743, 743, 760, 785, 901, 906, 921, 929, 936, 965, 998, 1046], "q = (1, 0, 0)": [137, 160, 163, 173, 233, 241, 255, 261, 266, 272, 286, 316, 339, 343, 357, 357, 369, 411, 415, 423, 426, 446, 456, 460, 500, 506, 511, 517, 526, 542, 548, 570, 601, 646, 709, 730, 743, 766, 771, 789, 914, 914, 936, 941, 957, 959, 1006, 1041], "q = (1/2, 1/2, 1/2)": [148, 148, 174, 174, 230, 230, 249, 249, 286, 286, 310, 310, 323, 323, 373, 373, 412, 412, 429, 429, 445, 445, 470, 470, 494, 494, 517, 517, 532, 532, 565, 565, 593, 593, 714, 714, 742, 742, 773, 773, 895, 895, 929, 929, 949, 949, 1031, 1031], "q = (0, 0, 1/2)": [149, 149, 163, 163, 210, 210, 227, 227, 250, 250, 324, 324, 382, 382, 398, 398, 399, 399, 412, 412, 444, 444, 460, 460, 497, 497, 514, 514, 549, 549, 585, 585, 602, 602, 675, 675, 728, 728, 774, 774, 900, 900, 907, 907, 942, 942, 1049, 1049], "q = (1, 0, 1/2)": [155, 155, 162, 162, 234, 234, 257, 257, 285, 285, 326, 326, 353, 353, 382, 382, 390, 390, 412, 412, 428, 428, 451, 451, 479, 479, 515, 515, 540, 540, 580, 580, 592, 592, 692, 692, 763, 763, 789, 789, 925, 925, 948, 948, 949, 949, 1020, 1020]}, "dispersion_cm-1": {"(ζ, 0, 0)": {"ζ = 0": [0, 0, 0, 138, 210, 234, 235, 256, 288, 294, 317, 332, 343, 354, 394, 396, 397, 414, 418, 420, 444, 469, 481, 492, 496, 498, 522, 539, 539, 555, 565, 573, 579, 651, 663, 670, 727, 739, 749, 794, 886, 893, 912, 927, 940, 959, 1000, 1060], "ζ = 1/2": [101, 124, 184, 190, 210, 217, 244, 244, 264, 269, 291, 309, 312, 349, 368, 381, 402, 410, 423, 436, 438, 467, 478, 484, 494, 502, 520, 521, 535, 537, 553, 568, 587, 652, 675, 713, 751, 752, 769, 770, 889, 907, 929, 934, 947, 963, 1002, 1047], "ζ = 1": [137, 160, 163, 173, 233, 241, 255, 261, 266, 272, 286, 316, 339, 343, 357, 357, 369, 411, 415, 423, 426, 446, 456, 460, 500, 506, 511, 517, 526, 542, 548, 570, 601, 646, 709, 730, 743, 766, 771, 789, 914, 914, 936, 941, 957, 959, 1006, 1041]}, "(0, ζ, 0)": {"ζ = 0": [0, 0, 0, 138, 208, 234, 235, 256, 258, 288, 317, 332, 338, 370, 396, 397, 406, 409, 418, 433, 444, 469, 482, 492, 494, 509, 516, 522, 539, 552, 565, 579, 601, 610, 670, 695, 739, 749, 752, 780, 886, 893, 909, 920, 927, 940, 1005, 1079], "ζ = 1/2": [103, 128, 175, 183, 215, 228, 239, 239, 242, 266, 295, 315, 330, 346, 359, 370, 398, 403, 411, 448, 459, 474, 481, 484, 496, 504, 507, 532, 543, 546, 549, 577, 587, 600, 706, 727, 729, 751, 765, 783, 898, 920, 923, 929, 936, 942, 1000, 1063], "ζ = 1": [137, 160, 163, 173, 233, 241, 255, 261, 266, 272, 286, 316, 339, 343, 357, 357, 369, 411, 415, 423, 426, 446, 456, 460, 500, 506, 511, 517, 526, 542, 548, 570, 601, 646, 709, 730, 743, 766, 771, 789, 914, 914, 936, 941, 957, 959, 1006, 1041]}, "(0, 0, ζ)": {"ζ = 0": [0, 0, 0, 138, 208, 234, 235, 257, 258, 288, 317, 332, 338, 354, 394, 396, 397, 409, 418, 420, 444, 469, 481, 494, 498, 514, 516, 522, 544, 552, 555, 565, 607, 610, 663, 678, 727, 749, 752, 793, 892, 893, 909, 912, 940, 959, 1005, 1077], "ζ = 1/4*": [77, 82, 119, 161, 224, 226, 238, 243, 254, 257, 304, 326, 370, 374, 395, 395, 399, 404, 412, 416, 453, 458, 468, 479, 488, 498, 517, 530, 538, 546, 574, 581, 605, 606, 668, 678, 723, 741, 759, 788, 895, 898, 905, 912, 939, 951, 1022, 1070], "ζ = 1/2": [149, 149, 163, 163, 210, 210, 227, 227, 250, 250, 324, 324, 382, 382, 398, 398, 399, 399, 412, 412, 444, 444, 460, 460, 497, 497, 514, 514, 549, 549, 585, 585, 602, 602, 675, 675, 728, 728, 774, 774, 900, 900, 907, 907, 942, 942, 1049, 1049]}}, "density_of_states": {"bin_width_cm-1": 100, "percent_of_modes": [1, 8, 14, 13, 18, 17, 3, 11, 2, 11, 4]}, "mean_frequency_cm-1": 524, "mean_frequency_by_element_cm-1": {"Li": 426, "Be": 661, "Si": 599, "O": 519}, "debye_temperature_of_the_mean_frequency_K": 1004, "widest_gap_cm-1": 91, "branch_groups": [{"branches": 34, "range_cm-1": [0, 652], "kinetic_energy_percent": {"O": 51, "Li": 34}}, {"branches": 6, "range_cm-1": [663, 794], "kinetic_energy_percent": {"Be": 62, "O": 30}}, {"branches": 6, "range_cm-1": [885, 968], "kinetic_energy_percent": {"O": 63, "Si": 28}}, {"branches": 2, "range_cm-1": [998, 1079], "kinetic_energy_percent": {"O": 59, "Si": 36}}], "zero_point_energy_meV_per_atom": 97.4, "vibrational_free_energy_meV_per_atom": {"50 K": 97, "100 K": 97, "200 K": 93, "298 K": 84, "600 K": 27, "1000 K": -101}, "vibrational_entropy_J_per_K_mol_atoms": {"50 K": 0.2, "100 K": 1.6, "200 K": 6.3, "298 K": 11.4, "600 K": 24.5, "1000 K": 36.1}, "isochoric_heat_capacity_J_per_K_mol_atoms": {"50 K": 0.7, "100 K": 3.7, "200 K": 10.5, "298 K": 15.3, "600 K": 21.5, "1000 K": 23.6}, "isochoric_specific_heat_at_298_K_J_per_g_K": 1.06, "mean_on_site_force_constant_N_per_m": {"Li": 82, "Be": 251, "Si": 768, "O": 323}, "rms_displacement_along_one_axis_at_298_K_Å": {"Li": 0.106, "Be": 0.074, "Si": 0.06, "O": 0.076}, "rms_displacement_along_one_axis_at_0_K_Å": {"Li": 0.081, "Be": 0.058, "Si": 0.04, "O": 0.053}, "rms_displacement_by_axis_at_298_K_Å": {"Li": {"a": 0.119, "b": 0.105, "c": 0.091}, "Be": {"a": 0.073, "b": 0.075, "c": 0.073}, "Si": {"a": 0.061, "b": 0.061, "c": 0.059}, "O": {"a": 0.078, "b": 0.078, "c": 0.071}}}, "structure": {"cell": {"a": 6.842, "b": 6.903, "c": 6.091}, "sites": [["Li", "4a", 0.1819, 0, 0], ["Li", "4b", 0, 0.3035, 0.25], ["Be", "4a", 0.8193, 0, 0], ["Si", "4b", 0, 0.68, 0.25], ["O", "8c", 0.0307, 0.1861, 0.5332], ["O", "8c", 0.1868, 0.466, 0.7808]], "relaxed_in": "r²SCAN", "starting_structure": "a calculated one from the Materials Project"}, "ground_state": {"method": "r²SCAN", "program": "dft", "energy_above_hull_meV_per_atom": 7, "magnetic_order": "none"}, "notes_on_the_results": {"notes": ["The zone's boundary is listed only where a wave doubles the cell. The softest mode there has 59% of its kinetic energy on O, 21% on Si and 17% on Li.", "The remaining notes are on the crystal's structure and ground state.", "The crystal lies 7 meV per atom above another structure of this formula, one from the Materials Project in space group Pc."]}, "run_times": {"this_property": ["r²SCAN single point, 116 runs: from 9 s (16 atoms, 64 k-points) to 27 s (32 atoms, 32 k-points) on 4 vCPUs (AMD EPYC), summing to 32 min.", "r²SCAN single point, 50 runs (64 atoms, 16 k-points): 7 to 17 s each on 16 vCPUs (AMD EPYC), summing to 9.3 min.", "r²SCAN DFPT permittivity and Born charges with their ground state (16 atoms, 72 k-points, further k-points of its own for the field's response): 9 s on 16 vCPUs (AMD EPYC).", "phonopy, phonon spectrum and thermal properties from given force constants (16 atoms): 4 s on 4 vCPUs (AMD EPYC).", "phonopy, phonon density of states from given force constants (16 atoms): 2 s on 4 vCPUs (AMD EPYC).", "phonopy, phonon dispersion from given force constants (16 atoms): 2 s on 4 vCPUs (AMD EPYC).", "Together these used 4.7 vCPU-hours."]}}